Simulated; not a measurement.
{"formula": "Cs2YNpO6", "space_group": "R-3m", "property": "orbital make-up of the electronic states", "method": {"name": "r²SCAN, with Löwdin's projections of the states", "program": "our DFT code", "known_error": "In our tests on 61 crystals, our DFT code and VASP agreed within 0.05 eV on a centre and 1 point on a share nine times in ten, but another choice of orbitals often changes a share by 10 to 60% of itself, and typically moves a centre by 0.1 eV, or by 0.3 for an early metal's d and 0.7 for a metal's p."}, "notes": ["Our DFT code projects the states on free atoms' orbitals, made orthogonal by Löwdin's method, and our own script averages over energy, so counts and shares are approximate.", "A shell's centre is the mean energy of the middle 80% of its filled states, over all its element's atoms, and its marks are the means around their 10% and 90% points. Its count includes its share of the bonds, so a formally empty shell has one too.", "What a shell has below the lowest energy that is counted, as in the 2s bands of N, O and F, is left out, so its count can be short.", "Energies are from the valence-band top, and states are counted down to −12 eV, or −17 for Cs 5p. A shell may have gaps between its marks, so its centre is a mean and needn't be a level. Weight in a distant band can pull a mark far out, and the centre too.", "In reality the 5f states of Np are much changed by spin–orbit coupling and by correlation, which are left out, so their figures are only a rough guide.", "The shares of the highest filled and the lowest empty state are means over any states that are degenerate with them. Those within 0.3 eV can differ, since a flatter band nearby can outweigh that state.", "The rest of the states lies in shells that aren't named, such as most elements' outer s, or in no orbital, as between the atoms. Most metals' empty p shells aren't projected on, so their neighbours' counts and shares take in part of that weight.", "The empty d shell of Cs isn't projected on, so the other atoms' shares take in part of that weight.", "The d shells of Y and Np are wide enough to take in part of the neighbours' states, so their weight in the filled states can be too high.", "These states are calculated without spin–orbit coupling, which would split Cs 5p.", "The remaining notes are on the crystal's structure and ground state.", "The ground state's two gaps alone don't show whether spin–orbit coupling has inverted the bands.", "Where empty 5f levels set the gap, that in r²SCAN can be far narrower than a hybrid functional's, and we haven't tested it against measurement.", "With spin–orbit coupling a gap in r²SCAN is usually too narrow, unless the bands are inverted, so it needn't be nearer the real one than the gap without."], "values": {"filled_shells": {"Cs 5p": {"electrons_per_atom": 5.9, "centre_eV": -6.81, "lower_mark_eV": -7.1, "upper_mark_eV": -5.6}, "Y 4d": {"electrons_per_atom": 1.2, "centre_eV": -2.7, "lower_mark_eV": -5.2, "upper_mark_eV": -1.0}, "Np 6d": {"electrons_per_atom": 1.7, "centre_eV": -3.32, "lower_mark_eV": -5.4, "upper_mark_eV": -2.8}, "Np 5f": {"electrons_per_atom": 3.5, "centre_eV": -2.29, "lower_mark_eV": -3.0, "upper_mark_eV": -0.9}, "O 2p": {"electrons_per_atom": 4.7, "centre_eV": -2.1, "lower_mark_eV": -3.6, "upper_mark_eV": -0.7}}, "shares_within_0.3_eV_of_the_valence_band_top_percent": {"O 2p": 68, "Np 5f": 18, "Y 4d": 2, "the rest": 12}, "shares_within_0.3_eV_of_the_conduction_band_bottom_percent": {"Np 5f": 99}, "shares_of_the_highest_filled_state_percent": {"O 2p": 70, "Np 5f": 18, "Y 4d": 2, "the rest": 11}, "shares_of_the_lowest_empty_state_percent": {"Np 5f": 99}}, "structure": {"cell": {"a": 6.431, "c": 31.105}, "sites": [["Cs", "6c", 0, 0, 0.1311], ["Cs", "6c", 0, 0, 0.2758], ["Y", "6c", 0, 0, 0.4006], ["Np", "3a", 0, 0, 0], ["Np", "3b", 0, 0, 0.5], ["O", "18h", 0.1367, 0.8633, 0.4576], ["O", "18h", 0.1512, 0.8488, 0.0365]], "relaxed_in": "r²SCAN", "starting_structure": "a calculated one from the Alexandria database"}, "ground_state": {"method": "r²SCAN", "program": "our DFT code", "energy_above_hull_meV_per_atom": 88, "magnetic_order": "none"}, "notes_on_the_results": {"notes": ["The highest energy at which Cs 5p holds most of the states is −6.38 eV, and the next band begins 2.25 eV above that."]}, "run_times": {"this_property": ["Our DFT code, r²SCAN single point with density of states (20 atoms, 6×6×6 k-mesh, 10×10×10 k-mesh for the density of states): 41 s on 16 vCPUs (Intel Xeon)."]}}